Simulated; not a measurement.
{"formula": "Sn3TeS8", "space_group": "R-3m", "property": "band gap", "method": {"name": "HSE06, without phonons or spin–orbit coupling, but for the values that name the coupling", "program": "dft"}, "notes": ["HSE06's band edges were sought on its k-mesh, at points where the ground state's bands lie at or near their edges, and where its own levels pointed to a narrower gap. So a place that symmetry doesn't fix is usually taken from those bands, and is only rough.", "The change that spin–orbit coupling makes to the gap is from HSE06 made self-consistent with it.", "Coordinates of k are in the reciprocal axes of the conventional cell."], "structure": {"cell": {"a": 7.395, "c": 18.018}, "sites": [["Sn", "9d", 0.5, 0, 0.5], ["Te", "3b", 0, 0, 0.5], ["S", "6c", 0, 0, 0.2472], ["S", "18h", 0.1612, 0.8388, 0.0838]], "relaxed_in": "r²SCAN+rVV10", "starting_structure": "a calculated one from the Alexandria database"}, "values": {"band_gap_eV": 0.97, "gap_type": "indirect", "valence_top_at": "near k = (0.29, 0.42, 0.5)", "conduction_bottom_at": "Γ", "least_direct_gap_eV": 1.89, "least_direct_gap_at": "near k = (0.01, 0.53, 0.22)", "band_gap_with_spin_orbit_eV": 0.97, "least_direct_gap_with_spin_orbit_eV": 1.86}, "ground_state": {"method": "r²SCAN+rVV10", "program": "dft", "energy_above_hull_meV_per_atom": 34, "band_gap_eV": 0.53, "band_gap_with_spin_orbit_eV": 0.53, "magnetic_order": "none"}, "notes_on_the_results": {"notes": ["The remaining notes are on the crystal's structure and ground state.", "The crystal's relaxation began in space group C2/m with 12 atoms in the primitive cell, and ended within 0.03 Å of the higher symmetry of space group R-3m."], "on_the_method": {"known_error": "In our tests on 27 semiconductors to which it gave under 1 eV, HSE06 missed the measured gap by 0.2 eV on average."}}, "run_times": {"this_property": ["HSE06 single point with band energies, 2 runs (12 atoms): 11 s (16 k-points, bands at 2 k-points) and 31 s (60 k-points, bands at 6 k-points) on 16 vCPUs (AMD EPYC).", "HSE06+SOC single point with band energies (12 atoms, 16 k-points, bands at 2 k-points): 1.9 min on 16 vCPUs (AMD EPYC).", "Together these used 41 vCPU-minutes."]}}